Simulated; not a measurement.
{"formula": "Ga2AlSn", "space_group": "R-3m", "property": "plasma frequency and Fermi velocity", "method": {"name": "r²SCAN", "program": "The DFT code and BoltzTraP2 26.3.1", "known_error": "In our tests on 28 metals, its plasma frequencies missed the measured ones by 13% in the median and were mostly too high, most of all in the magnets Fe and FeSn, at 1.7 and 2.6 times the measured."}, "notes": ["BoltzTraP2 interpolated the bands from 1909 irreducible k-points. The sums over the Fermi surface are at 300 K, without spin–orbit coupling. The plasma frequency is Drude's, unscreened. All electrons are taken to have one mean free path λ, which isn't calculated. Correlations that make electrons heavier are left out.", "The remaining notes are on the crystal's structure and ground state.", "r²SCAN puts grey tin, the reference for Sn, about 0.1 eV per atom too far below white tin, the metal (against the real difference in Mehl et al., arXiv:2010.07168). So a metal's formation energy can be about 0.1 eV too high for each Sn atom, as our fit to measured intermetallics also finds, with a wide scatter. That changes its energy above the hull only where elemental Sn is a competing phase."], "values": {"plasma_frequency_eV": 9.49, "rms_fermi_velocity_1e5_m_per_s": 13.3, "resistivity_times_mean_free_path_1e-16_ohm_m2": 7.67, "lowest_plasma_frequency_eV": 8.2, "highest_plasma_frequency_eV": 10.08, "resistivity_times_mean_free_path_along_best_axis_1e-16_ohm_m2": 6.96, "resistivity_times_mean_free_path_along_worst_axis_1e-16_ohm_m2": 9.64}, "structure": {"cell": {"a": 3.089, "c": 29.177}, "sites": [["Ga", "6c", 0, 0, 0.4042], ["Al", "3a", 0, 0, 0], ["Sn", "3b", 0, 0, 0.5]], "relaxed_in": "r²SCAN", "starting_structure": "a calculated one from the Alexandria database"}, "ground_state": {"method": "r²SCAN", "program": "dft", "energy_above_hull_meV_per_atom": 130, "magnetic_order": "none"}, "notes_on_the_results": {"notes": ["The plasma frequency is 10.08 eV in the ab plane and 8.20 along c, with a root mean square of 9.49. On their own k-mesh, these sums have 0.39 states per eV and atom at the Fermi level.", "The resistivity times λ is 6.96 × 10⁻¹⁶ Ω m² in the ab plane and 9.64 along c, with a harmonic mean of 7.67.", "The remaining notes are on the crystal's structure and ground state.", "The crystal's relaxation began in space group C2/m with 4 atoms in the primitive cell, and ended within 0.03 Å of the higher symmetry of space group R-3m."]}, "run_times": {"this_property": ["r²SCAN single point with band energies, 5 runs (4 atoms, 675 k-points): from 9 s (bands at 111 k-points) to 16 s (bands at 320 k-points) on 4 vCPUs (AMD EPYC), summing to 67 s.", "r²SCAN single point with band energies, 2 runs (4 atoms, 675 k-points): 9 s (bands at 765 k-points) and 11 s (bands at 1,909 k-points) on 16 vCPUs (AMD EPYC).", "BoltzTraP2, band interpolation and Boltzmann transport, 4 runs (4 atoms, 6 bands): from 9 s (111 irreducible k-points) to 25 s (1,909 irreducible k-points) on 4 vCPUs (Intel Xeon), summing to 59 s.", "Together these used 14 vCPU-minutes."]}}